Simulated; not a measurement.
{"formula": "LaBrClF", "space_group": "R3m", "property": "band gap", "method": {"name": "HSE06, without phonons or spin–orbit coupling, but for the values that name the coupling", "program": "dft"}, "notes": ["The change that spin–orbit coupling makes to the gap is from HSE06 made self-consistent with it.", "Coordinates of k are in the reciprocal axes of the conventional cell."], "structure": {"cell": {"a": 4.183, "c": 20.052}, "sites": [["La", "3a", 0, 0, 0], ["Br", "3a", 0, 0, 0.4324], ["Cl", "3a", 0, 0, 0.2462], ["F", "3a", 0, 0, 0.6664]], "relaxed_in": "r²SCAN+rVV10", "starting_structure": "a calculated one from the Alexandria database"}, "values": {"band_gap_eV": 5.33, "gap_type": "indirect", "valence_top_at": "Γ", "conduction_bottom_at": "zone-boundary point k = (0, 0, 1.5)", "least_direct_gap_eV": 5.56, "least_direct_gap_at": "zone-boundary point k = (0, 0, 1.5)", "band_gap_with_spin_orbit_eV": 5.22, "valence_top_with_spin_orbit_at": "near k = (0, 0.02, 0.01)", "least_direct_gap_with_spin_orbit_eV": 5.38}, "ground_state": {"method": "r²SCAN+rVV10", "program": "dft", "energy_above_hull_meV_per_atom": 25, "band_gap_eV": 4.37, "magnetic_order": "none"}, "notes_on_the_results": {"on_the_method": {"known_error": "In our tests on ten ionic halides to which it gave 4 to 6 eV, HSE06 was 1.1 to 2.6 eV narrower than the measured band gap."}}, "run_times": {"this_property": ["HSE06 single point with band energies (4 atoms, 49 k-points, bands at 5 k-points): 9 s on 16 vCPUs (AMD EPYC).", "r²SCAN+SOC single point with band energies (4 atoms, 64 k-points, with a search for the band edges over many further k-points): 8 s on 16 vCPUs (AMD EPYC).", "HSE06+SOC single point with band energies (4 atoms, 49 k-points, bands at 3 k-points): 39 s on 16 vCPUs (AMD EPYC).", "r²SCAN single point, 2 runs (4 atoms): 4 s (108 k-points) and 7 s (392 k-points) on 4 vCPUs (Intel Xeon).", "r²SCAN single point with band energies, 4 runs (4 atoms, 108 k-points): from 4 s (bands at 9 k-points) to 13 s (bands at 68 k-points) on 4 vCPUs (Intel Xeon), summing to 28 s.", "Together these used 18 vCPU-minutes."]}}